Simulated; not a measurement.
{"formula": "Gd3TaO7", "space_group": "Pnma", "property": "Bader charges", "method": {"name": "r²SCAN, with Bader's analysis of the density", "program": "our DFT code", "known_error": "In our tests on over 100 crystals, our DFT code's and VASP's mean charges of an element differed by 0.01 e in the median, and by about 0.3 e at most, in perchlorates, where our DFT code's match a calculation with all the electrons."}, "notes": ["Sites are numbered by element in the order of the structure's list, and are given only where an element's atoms differ by 0.05 e or more.", "A Bader charge is not an oxidation state: in a salt it's usually smaller, and in an alloy it also counts how the atoms share the space.", "Our own script averages the atoms' charges, and gives any maximum of the density on a bond between two like atoms of a non-metal or metalloid to those atoms.", "The values leave out spin–orbit coupling.", "The remaining notes are on the crystal's structure and ground state.", "In a wide-gap oxide of Ti, V, Nb, Ta, Mo or W, the gap in r²SCAN is typically 0 to 15% below the measured edge of absorption, by our tests.", "r²SCAN can choose the wrong magnetic order, or give one to a crystal that really has none."], "caution": "The crystal's structure or ground state is in some doubt; see the notes after the results.", "values": {"mean_charges_e": {"Gd": 2.18, "Ta": 3.02, "O": -1.36}, "charges_of_unlike_sites_e": {"O1": -1.34, "O2": -1.36, "O3": -1.33, "O4": -1.41}, "mean_basin_volumes_Å3": {"Gd": 14.7, "Ta": 8.9, "O": 14.0}}, "structure": {"cell": {"a": 7.483, "b": 10.683, "c": 7.545}, "sites": [["Gd", "4c", 0.0131, 0.25, 0.2085], ["Gd", "8d", 0.2487, 0.0217, 0.5385], ["Ta", "4c", 0.0014, 0.25, 0.7495], ["O", "4c", 0.2477, 0.25, 0.6686], ["O", "8d", 0.0367, 0.1261, 0.9515], ["O", "8d", 0.0415, 0.6129, 0.4113], ["O", "8d", 0.2432, 0.617, 0.7703]], "relaxed_in": "r²SCAN", "starting_structure": "a calculated one from the Alexandria database"}, "ground_state": {"method": "r²SCAN", "program": "our DFT code", "energy_above_hull_meV_per_atom": 6, "magnetic_order": "antiferromagnetic", "kind_of_order_is_decided_in_this_method": false}, "notes_on_the_results": {"notes": ["The remaining notes are on the crystal's structure and ground state.", "The crystal lies 6 meV per atom above another structure of this formula, one from the Materials Project in space group C222_1.", "The magnetic order is undecided, since the lowest states are too close to rank with confidence.", "The gap depends on the order: in r²SCAN and on the same k-points, another state, with a net moment of 7.0 μB per formula unit, has a gap that is 0.17 eV narrower."]}, "run_times": {"this_property": ["Our DFT code, r²SCAN single point with Bader charges (44 atoms, 72 k-points, spin-polarised): 2.6 min on 16 vCPUs (AMD EPYC)."]}}